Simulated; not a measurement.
{"formula": "La5Sb4S", "space_group": "I4/m", "property": "optical response and colour of a metal", "method": {"name": "r²SCAN+rVV10", "program": "dft", "known_error": "In our tests on 21 metals, its reflectance near 633 nm missed the measured one by 4 percentage points in the median, but by 19 to 28 in copper, TiN and AuAl₂, and in an earlier test by 38 in VN."}, "notes": ["The spectrum is that of independent particles, without local fields or spin–orbit coupling. The free electrons' damping isn't calculated, but taken as 0.1 eV. The transitions between bands are smeared by 0.1 eV, and their lifetimes, which would smooth peaks and dips, are left out.", "A reflectance is a flat surface's at normal incidence, and the colour is that of its mirror reflection in daylight. They and ε are means over polarisations. The film is free-standing and has that mean ε, and the sunlight is AM1.5G. The sphere is far smaller than the wavelength, and a value for a range is a mean over photon energy.", "r²SCAN+rVV10 misplaces the f levels of La, so the transitions from or to them are unreliable.", "The lowest plasmon is taken as the first energy at which ε₁ rises through zero with an ε₂ under 2, or under 5 if that zero is sharp. The strongest peak of energy loss can lie far higher."], "structure": {"cell": {"a": 10.122, "c": 6.43}, "sites": [["La", "2a", 0, 0, 0], ["La", "8h", 0.2097, 0.4022, 0], ["Sb", "8h", 0.0961, 0.6995, 0], ["S", "2b", 0, 0, 0.5]], "relaxed_in": "r²SCAN+rVV10", "starting_structure": "a calculated one from the Alexandria database"}, "values": {"unscreened_plasma_energy_of_free_electrons_eV": 2.73, "least_unscreened_plasma_energy_over_polarisations_eV": 2.67, "polarisation_of_plasmon_and_onset": "none, as they are those of the mean ε", "lowest_plasmon_eV": 0.82, "interband_onset_eV": null, "width_of_clear_window_above_plasmon_eV": 0.22, "reflectance_percent": {"450 nm": 36, "550 nm": 35, "633 nm": 34, "650 nm": 34}, "permittivity_at_633_nm": {"ε1": 8.7, "ε2": 8.3}, "interband_ε2": {"0.5 eV": 2.2, "0.75 eV": 0.92, "1 eV": 0.8, "1.25 eV": 3.3, "1.5 eV": 7.4, "2 eV": 8.1, "3 eV": 9.9, "5 eV": 8.2}, "colour_CIELAB": {"L*": 66, "a*": -1, "b*": -2, "C*": 2}, "sunlight_absorbed_by_an_opaque_piece_percent": 65, "daylight_through_a_10_nm_film_percent": 42, "width_of_hyperbolic_range_eV": 0.0, "absorption_of_a_small_sphere_in_water_um2_per_um3": {"400 to 700 nm": 12, "700 to 1350 nm": 3.5}, "mean_interband_ε2_from_800_to_2500_nm": 2.6}, "ground_state": {"method": "r²SCAN+rVV10", "program": "dft", "energy_above_hull_meV_per_atom": 22, "magnetic_order": "none"}, "notes_on_the_results": {"notes": ["The free electrons' plasma energy is 2.73 eV (2.7 across c and 2.8 along c). With the transitions between bands, the lowest plasmon lies at 0.82 eV, where the mean ε₁ rises through zero and ε₂, with the free electrons' part, is 2.1. With such a loss a zero counts only if its width is under a fifth of its energy, and this one's width is 0.12 eV, which depends on the assumed damping. By axis, the lowest plasmons are: 0.82 eV across c and 0.80 eV along c.", "Up to 8 eV, the mean ε₂ of the transitions between bands has local peaks of 10 at 3.6 eV and 9.2 at 5.5 eV. It is already over 1 at 0.3 eV, the lowest energy that is looked at, so no onset is given. But it falls under 1 higher up. Counting only energies below 5 eV, it stays there longest from 0.71 eV, and that stretch ends at 1.04 eV. It stays under 1 from the plasmon up to 1.04 eV, which is a clear window of 0.22 eV.", "Between 0.5 and 5 eV, a small sphere of it in water absorbs with its most prominent peak at 0.74 eV, where its cross-section for each volume is 28 μm² per μm³ and ε is −2.6 + 2.4i for the polarisation that absorbs most. By 5 eV that cross-section has risen further, to 44. The sphere's plasmon needs ε₁ near −3.5 and a small ε₂.", "From 5.53 eV to 5.72 eV, ε₁ is negative for one polarisation and positive for another. But to count as hyperbolic it has to be larger in size than ε₂ in both, and no such range is 0.05 eV wide. Within that stretch it comes nearest at 5.58 eV, where ε is 0.52 + 8.5i across c and −0.72 + 10i along c."]}, "run_times": {"this_property": ["r²SCAN+rVV10 single point with independent-particle optics (10 atoms, 180 k-points, 90-point k-mesh for the optics, 211 bands, k·p interpolation between the k-points): 83 s on 4 vCPUs (Intel Xeon 6975P-C)."]}}